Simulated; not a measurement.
{"molecule": "WMe5", "what": "The cross section and rate for the ionisation of pentamethyltungsten by electrons, with its polarisability, in the gas", "formula": "C5H15W", "ligands": {"Me": "methyl"}, "about": "Each species is calculated as one molecule in vacuum, in its lowest form found. Molecules are chosen to fill series, and some have never been made.", "series": ["The ions of MMe5, in the gas", "The ions of WX5, in the gas", "The ions of WMeₙ, in the gas"], "method": {"structure": "The lowest form found of the neutral, a doublet, from starts that the learned potential OrbMol-v2 proposed. It was relaxed in ωB97X-D3(BJ), in PySCF.", "cross_section": "The binary-encounter-Bethe (BEB) model of Kim and Rudd (Phys. Rev. A 50, 3954), a formula with no fitted constant, on the binding and kinetic energies of Hartree–Fock orbitals from PySCF 2.15.1. Those are in def2-TZVP. The level with the largest share (98%) of the orbital that ωB97X-D3(BJ)'s ion lacks is moved to ωB97M-V's vertical ionisation energy, as is any that lies above that, and the others keep Hartree–Fock's energies, which are often too deep. The rates depend strongly on those levels, so they're rougher than the peak. It's the total over all the ions that a collision gives, but leaves out excitation followed by autoionisation. Orbitals of like energies are listed together. Atoms beyond Ne have that basis uncontracted, and SBKJC core potentials, after Huo and Kim (Chem. Phys. Lett. 319, 576). Ionisation from those cores is left out.", "on_G₀W₀'s_levels": "The same sum, on ωB97X-D3(BJ)'s orbitals in that basis, with their binding energies from PySCF's G₀W₀ (density-fitted, by analytic continuation), and with no level moved. Each estimates a band of the photoelectron spectrum, without spin–orbit coupling, though beyond about 20 eV a real band often breaks up into satellites. Levels that DFT puts deeper than 40 eV only keep DFT's energies, and are marked so. A level's make-up is Löwdin's, in the free atoms' orbitals. Each spin has levels of its own, which only roughly stand for the ion's multiplets.", "dipole_and_polarisability": "ωB97M-V without its VV10 term, in PySCF, with all electrons in x2c-TZVPPall and diffuse functions. The polarisability is the electronic part alone, from the dipole in small static fields."}, "checks_against_measurements": ["On 1 measured peak cross section of a transition metal's compound, BEB on Hartree–Fock's levels is off by 0.30 Å² (2.0%), but that is too few to judge. BEB on G₀W₀'s levels is off by 9.7%.", "The rates, and the cross sections away from the peak, aren't checked.", "On 23 measured first photoelectron bands of transition metals' compounds (mostly closed shells), G₀W₀ is off by a mean of 0.25 eV (2.6%) and at most 0.7 eV, which passes the limit of 5% that was set beforehand. Their deeper levels aren't checked.", "On 16 measured polarisabilities (of hydrides, halides, three metallocenes and OsO4), ωB97M-V is off by a mean of 0.31 Å³ (3.6%), which passes the limit of 6% that was set beforehand, as do its trends. It had no case like this one, so this counts as unchecked."], "vertical_ionisation_energy_eV": {"ωB97M-V": 6.74, "PBE0-D3(BJ)": 6.61, "r²SCAN-D4": 6.5, "B2GP-PLYP-D3(BJ)": 6.59, "CCSD(T)": 6.72}, "Hartree–Fock_orbitals_[binding_eV,kinetic_eV,electrons]": [[9.2, 46.9, 1, "moved to the ionisation energy"], [10.4, 34.8, 4], [11.2, 35.2, 2], [11.9, 33.3, 2], [12.8, 28.1, 2], [13.3, 28.2, 2], [14.0, 27.0, 2], [14.4, 25.6, 6], [14.6, 25.5, 2], [15.2, 23.3, 2], [15.7, 24.3, 5], [16.3, 23.3, 1], [24.2, 33.9, 4], [24.5, 33.5, 2], [25.2, 32.1, 2], [25.7, 32.1, 2], [52.5, 50.1, 2], [54.0, 49.9, 2], [55.1, 49.5, 2], [94.2, 36.7, 2], [304.7, 435.9, 10]], "BEB_cross_section_Å²": {"8 eV": 0.164, "10 eV": 0.418, "12 eV": 1.09, "15 eV": 3.04, "20 eV": 8.0, "30 eV": 14.7, "50 eV": 19.9, "70 eV": 20.8, "100 eV": 20.1, "200 eV": 15.8, "500 eV": 9.15, "1000 eV": 5.52}, "its_peak": {"eV": 71, "Å²": 20.8}, "BEB_rate_coefficient_for_Maxwellian_electrons_m³_per_s": {"kT = 2 eV": {"value": 7.6e-16, "with_the_methods'_highest_and_lowest_ionisation_energies": [7.6e-16, 8.4e-16]}, "kT = 3 eV": {"value": 4.9e-15, "with_the_methods'_highest_and_lowest_ionisation_energies": [4.9e-15, 5.2e-15]}, "kT = 5 eV": {"value": 2.9e-14, "with_the_methods'_highest_and_lowest_ionisation_energies": [2.9e-14, 3e-14]}, "kT = 10 eV": {"value": 1.5e-13, "with_the_methods'_highest_and_lowest_ionisation_energies": [1.5e-13, 1.5e-13]}}, "on_G₀W₀'s_levels": {"G₀W₀_levels_[binding_eV,kinetic_eV,electrons,make-up]": [[6.7, 45.4, 1, "85% W 5d"], [9.4, 36.0, 4, "62% C 2p, 24% W 5d"], [10.1, 36.3, 2, "49% C 2p, 38% W 5d"], [10.7, 34.5, 2, "66% C 2p, 21% W 5d"], [11.7, 28.5, 2, "68% C 2p"], [12.4, 28.7, 2, "60% C 2p, 36% H 1s"], [13.0, 27.8, 2, "56% C 2p, 36% H 1s"], [13.4, 26.2, 7, "58% C 2p, 38% H 1s"], [13.6, 26.1, 1, "59% C 2p, 36% H 1s"], [14.1, 23.7, 2, "57% C 2p, 34% H 1s"], [14.6, 24.4, 6, "57% C 2p, 34% H 1s"], [21.2, 34.6, 6, "52% C 2s, 41% H 1s"], [22.1, 32.7, 4, "51% C 2s, 39% H 1s"], [48.0, 50.0, 3, "97% W 5p", "DFT's"], [48.8, 49.8, 3, "97% W 5p", "DFT's"], [84.2, 37.2, 2, "94% W 5s", "DFT's"], [278.8, 435.5, 10, "99% C 1s", "DFT's"]], "BEB_cross_section_Å²": {"8 eV": 0.175, "10 eV": 0.61, "12 eV": 1.82, "15 eV": 4.77, "20 eV": 10.5, "30 eV": 18.0, "50 eV": 23.3, "70 eV": 24.1, "100 eV": 23.0, "200 eV": 17.8, "500 eV": 10.2, "1000 eV": 6.14}, "its_peak": {"eV": 68, "Å²": 24.1}, "BEB_rate_coefficient_for_Maxwellian_electrons_m³_per_s": {"kT = 2 eV": 1.1e-15, "kT = 3 eV": 7.1e-15, "kT = 5 eV": 4e-14, "kT = 10 eV": 1.9e-13}, "agreement": "Its first level, at 6.70 eV, is 1% below ωB97M-V's vertical ionisation energy without its spin–orbit shift. Its peak is 16% above that on Hartree–Fock's levels, and its rate at kT = 3 eV is 43% above theirs."}, "in_ωB97M-V": {"dipole_moment_D": 1.67, "mean_polarisability_Å³": 17.3}, "atoms_in_ωB97X-D3(BJ)_Å": "W 0.000 0.000 0.000; C -1.618 1.316 0.005; H -1.249 2.357 0.038; H -2.251 1.138 0.893; H -2.236 1.188 -0.902; C -0.470 -1.912 -0.810; H 0.415 -2.458 -1.177; H -1.035 -2.578 -0.138; H -1.093 -1.691 -1.701; C 1.174 0.135 -1.772; H 1.323 1.213 -1.978; H 0.696 -0.333 -2.649; H 2.177 -0.306 -1.655; C 1.765 0.842 0.855; H 1.508 1.297 1.829; H 2.214 1.614 0.207; H 2.534 0.078 1.053; C 0.147 -1.180 1.772; H 0.520 -0.628 2.650; H 0.774 -2.076 1.637; H -0.878 -1.542 1.984", "run_times": ["ωB97X-D3(BJ) relaxations of a neutral species, with its vibrations, and its single points in four functionals and with spin–orbit coupling, and its ions at that structure, its Hartree–Fock orbitals and its dipole in small fields, in PySCF (21 atoms): 1,705 s on 8 vCPUs (AMD EPYC).", "ωB97X-D3(BJ) single points of a neutral and its cation, with the neutral's Hartree–Fock orbitals and G0W0 levels, in PySCF (21 atoms): 101 s on 8 vCPUs (AMD EPYC)."]}